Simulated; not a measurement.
{"material": "amorphous Al₀.₇Mg₀.₃O₁.₃₅ on GaSb", "family": "amorphous insulators on silicon, germanium and other cubic channels", "design": {"channel": "GaSb", "host": "Al", "guest": "Mg", "share": 0.3, "nitrogen": 0}, "what": "one cell of amorphous Al₀.₇Mg₀.₃O₁.₃₅", "formula": "Al38Mg16O73", "method": "Quenched from the melt with the learned potential PET-MAD, which also gave the vibrations, and relaxed with its cell in r²SCAN (our DFT code). The gap with vibrations is from one snapshot, so its difference from the gap at rest is noisy. A gap is at Γ. It passes over one filled level for every 20 anions, and up to as many empty ones that are spread over fewer than ten atoms. Our DFT code is version 0.2.0, and VASP is version 6.6.1, in our patched build r10. PET-MAD gives forces in two ways, as the gradient of its energy and by a quicker direct prediction, which needn't agree with it. This cell was quenched with the gradient, and the glasses in the method's own check against measurements with the direct forces. The optical permittivity is from r²SCAN in VASP.", "check_against_measurements": {"summary": "This method failed its check, against internal photoemission from one group on 12 channels and photoemission from seven groups on silicon. Between channels, a change in the insulator's conduction edge over the channel's valence edge was 0.68 eV off (root mean square), where 0.5 was allowed and predicting no change gives 0.70. A change of insulator was 0.69 eV off for electrons, against 0.64, and 0.87 for holes, against 0.92. Without silica, both were about twice as far off as predicting no change. Against internal photoemission, the conduction edges of insulators other than silica lay 0.5 eV too low on silicon, on average, and 0.5 eV too high on germanium. Barriers for holes were 0.7 eV too high on average, and Al₂O₃'s and HfO₂'s on silicon 0.9 to 2.3 eV too high. Nine of the alloy channels weren't compared, SiGe among them. The channel's gap, which the barrier for electrons subtracts, is unchecked, as are the density, the permittivity and the bonds.", "properties": {}}, "caveats": ["By our own rule, a cell is partly crystallised if its cations' strongest Bragg peak is over half a perfect crystal's. Glassy ones have 0.15 to 0.4 of it, and some lie between.", "The hybrid's gaps of these glasses can miss those of real films by about 2 eV either way. Silica's is 9.9 eV against a measured 8.9 (Afanas'ev and Stesmans, 2000)."], "quench_ps": 14.4, "partly_crystallised": false, "density_g_cm3": 2.782, "optical_permittivity_zz": 2.599, "gap_ev": {"r2scan": 4.175, "hse06": 5.242, "dielectric_dependent_pbe0": 7.315, "dielectric_dependent_pbe0_with_vibrations": 6.883}, "cations": {"Al": {"anions_around": 4.184, "median_bond_angstrom": 1.777}, "Mg": {"anions_around": 4.438, "median_bond_angstrom": 2.018}}, "largest_force_left_ev_angstrom": 0.031, "structure_from_learned_potential": {"lattice_angstrom": [[11.546, 0.0, 0.0], [0.0, 11.546, 0.0], [0.0, 0.0, 11.546]], "sites_fractional": [["Al", 0.394, 0.6921, 0.1746], ["O", 0.473, 0.5791, 0.2357], ["O", 0.4293, 0.3468, 0.38], ["Mg", 0.4186, 0.2637, 0.2344], ["Al", 0.6232, 0.9645, 0.9141], ["Al", 0.9603, 0.5051, 0.4896], ["O", 0.7018, 0.0872, 0.8951], ["Al", 0.3777, 0.916, 0.3342], ["O", 0.0963, 0.1522, 0.4141], ["O", 0.2681, 0.8669, 0.0527], ["O", 0.1407, 0.9719, 0.2362], ["O", 0.1567, 0.966, 0.6396], ["Al", 0.8135, 0.3592, 0.9506], ["O", 0.8825, 0.6349, 0.4724], ["Al", 0.3051, 0.468, 0.1235], ["O", 0.4177, 0.9996, 0.2124], ["Al", 0.0195, 0.8244, 0.9428], ["O", 0.2005, 0.3402, 0.4915], ["O", 0.3309, 0.6123, 0.4307], ["O", 0.2111, 0.7925, 0.476], ["O", 0.6715, 0.3818, 0.8965], ["Al", 0.3142, 0.1804, 0.7889], ["Mg", 0.2441, 0.4683, 0.8766], ["O", 0.0412, 0.8141, 0.093], ["O", 0.2069, 0.3835, 0.0437], ["O", 0.0728, 0.3291, 0.2608], ["O", 0.6941, 0.4941, 0.5971], ["O", 0.049, 0.9753, 0.9305], ["Mg", 0.0457, 0.3938, 0.7325], ["Al", 0.1361, 0.2145, 0.5513], ["O", 0.7257, 0.9412, 0.4886], ["O", 0.6509, 0.9375, 0.2487], ["Mg", 0.0196, 0.9972, 0.1171], ["Al", 0.4135, 0.5028, 0.3633], ["Al", 0.7702, 0.7189, 0.8266], ["O", 0.856, 0.0059, 0.0799], ["Al", 0.2897, 0.0068, 0.5768], ["Al", 0.407, 0.9187, 0.0774], ["O", 0.4606, 0.2292, 0.8334], ["O", 0.8392, 0.7802, 0.2489], ["Al", 0.6295, 0.5264, 0.8761], ["O", 0.6842, 0.8375, 0.9778], ["O", 0.8444, 0.0653, 0.638], ["Al", 0.1907, 0.6635, 0.3938], ["Al", 0.8287, 0.4377, 0.1856], ["Al", 0.8673, 0.0062, 0.4945], ["O", 0.3432, 0.0225, 0.807], ["O", 0.3115, 0.6126, 0.067], ["Al", 0.6875, 0.2826, 0.2756], ["O", 0.8752, 0.1319, 0.4079], ["Al", 0.8078, 0.6708, 0.3472], ["O", 0.7812, 0.5596, 0.8124], ["Al", 0.1007, 0.8487, 0.5624], ["O", 0.2884, 0.6264, 0.7938], ["O", 0.2978, 0.0191, 0.4179], ["O", 0.9198, 0.1537, 0.8674], ["O", 0.677, 0.7139, 0.4157], ["Mg", 0.3596, 0.2953, 0.5238], ["O", 0.0622, 0.1674, 0.0722], ["Al", 0.4379, 0.9134, 0.7624], ["O", 0.9639, 0.8874, 0.508], ["Al", 0.6185, 0.62, 0.529], ["O", 0.1758, 0.1535, 0.8446], ["O", 0.4357, 0.8008, 0.8757], ["O", 0.0906, 0.5338, 0.8301], ["Al", 0.5534, 0.4906, 0.1369], ["Al", 0.1513, 0.2722, 0.1381], ["O", 0.871, 0.5596, 0.2605], ["Al", 0.6402, 0.8662, 0.3887], ["Al", 0.0578, 0.129, 0.9259], ["O", 0.6706, 0.298, 0.4265], ["O", 0.9053, 0.7268, 0.9099], ["Mg", 0.9354, 0.5483, 0.9024], ["O", 0.492, 0.3422, 0.6146], ["O", 0.4858, 0.7847, 0.0967], ["O", 0.6169, 0.6812, 0.8375], ["O", 0.2907, 0.3464, 0.7658], ["O", 0.4909, 0.4933, 0.8151], ["O", 0.0648, 0.7247, 0.6477], ["O", 0.7892, 0.7982, 0.7026], ["O", 0.2589, 0.1953, 0.223], ["O", 0.1251, 0.7046, 0.2621], ["O", 0.5798, 0.1875, 0.2179], ["Mg", 0.6061, 0.2276, 0.9217], ["Al", 0.8107, 0.4448, 0.7019], ["O", 0.2816, 0.1601, 0.6119], ["Mg", 0.766, 0.8766, 0.1364], ["Al", 0.1581, 0.412, 0.3633], ["Mg", 0.8084, 0.2551, 0.5085], ["O", 0.385, 0.8973, 0.6215], ["O", 0.7711, 0.2433, 0.0354], ["O", 0.9086, 0.382, 0.8345], ["Mg", 0.9016, 0.7458, 0.594], ["Mg", 0.2872, 0.7353, 0.939], ["O", 0.9398, 0.3579, 0.4505], ["O", 0.3189, 0.7965, 0.2575], ["O", 0.4396, 0.3904, 0.1133], ["O", 0.1424, 0.7861, 0.8592], ["O", 0.584, 0.9449, 0.7692], ["O", 0.9442, 0.4916, 0.6391], ["O", 0.8716, 0.4669, 0.0434], ["Mg", 0.973, 0.6916, 0.1955], ["Mg", 0.4555, 0.6497, 0.7583], ["Al", 0.8211, 0.1134, 0.9825], ["Al", 0.1417, 0.6638, 0.7632], ["O", 0.5153, 0.6893, 0.6105], ["O", 0.0973, 0.5398, 0.4256], ["Mg", 0.3911, 0.7546, 0.5182], ["O", 0.2698, 0.465, 0.2716], ["Al", 0.5639, 0.7355, 0.972], ["O", 0.5469, 0.5185, 0.4417], ["Al", 0.5942, 0.3944, 0.5151], ["Al", 0.8952, 0.1861, 0.717], ["Al", 0.4465, 0.3625, 0.7575], ["Al", 0.1966, 0.0875, 0.3176], ["O", 0.7924, 0.2922, 0.6699], ["O", 0.0324, 0.2361, 0.6593], ["O", 0.5927, 0.584, 0.023], ["O", 0.5271, 0.0097, 0.0301], ["O", 0.4895, 0.8571, 0.4108], ["Al", 0.564, 0.0419, 0.185], ["O", 0.6716, 0.4202, 0.1995], ["Mg", 0.7158, 0.9446, 0.6622], ["O", 0.8413, 0.2967, 0.2514], ["Al", 0.9621, 0.2478, 0.3446], ["Al", 0.1764, 0.8297, 0.182], ["Mg", 0.1795, 0.967, 0.8118]]}, "structure_after_r2scan": {"lattice_angstrom": [[11.843, -0.138, 0.064], [-0.138, 11.394, 0.167], [0.064, 0.167, 11.425]], "sites_fractional": [["Al", 0.3936, 0.6972, 0.1753], ["O", 0.4688, 0.5823, 0.2379], ["O", 0.424, 0.3441, 0.3818], ["Mg", 0.4117, 0.2575, 0.2385], ["Al", 0.6332, 0.962, 0.9014], ["Al", 0.9548, 0.5097, 0.4869], ["O", 0.7209, 0.0791, 0.8705], ["Al", 0.3896, 0.9214, 0.3257], ["O", 0.1149, 0.1168, 0.4482], ["O", 0.2752, 0.8686, 0.0503], ["O", 0.1416, 0.9696, 0.2394], ["O", 0.164, 0.958, 0.6474], ["Al", 0.8024, 0.3607, 0.9494], ["O", 0.8879, 0.6451, 0.469], ["Al", 0.2998, 0.4678, 0.127], ["O", 0.4253, 0.0041, 0.197], ["Al", 0.021, 0.8216, 0.9456], ["O", 0.1998, 0.3331, 0.4978], ["O", 0.3287, 0.6091, 0.4356], ["O", 0.2085, 0.7889, 0.4815], ["O", 0.6686, 0.3809, 0.8849], ["Al", 0.3224, 0.1733, 0.7937], ["Mg", 0.2396, 0.4576, 0.8729], ["O", 0.0477, 0.8152, 0.0961], ["O", 0.2035, 0.3831, 0.0468], ["O", 0.0693, 0.3212, 0.2675], ["O", 0.6899, 0.4969, 0.5983], ["O", 0.0502, 0.9725, 0.9265], ["Mg", 0.0319, 0.4, 0.7297], ["Al", 0.1419, 0.2039, 0.5666], ["O", 0.7343, 0.946, 0.4808], ["O", 0.6534, 0.9409, 0.2405], ["Mg", 0.0174, 0.9931, 0.1246], ["Al", 0.4106, 0.5016, 0.3675], ["Al", 0.7683, 0.7272, 0.8343], ["O", 0.8605, 0.0032, 0.0738], ["Al", 0.2894, 0.0034, 0.5721], ["Al", 0.4136, 0.9242, 0.0613], ["O", 0.4665, 0.2217, 0.8371], ["O", 0.8472, 0.7941, 0.2518], ["Al", 0.6274, 0.5284, 0.8706], ["O", 0.6882, 0.8323, 0.9688], ["O", 0.847, 0.0786, 0.623], ["Al", 0.1923, 0.6603, 0.3984], ["Al", 0.8082, 0.4545, 0.1826], ["Al", 0.8778, 0.0077, 0.4858], ["O", 0.35, 0.0141, 0.8225], ["O", 0.312, 0.6156, 0.0718], ["Al", 0.6756, 0.2882, 0.2785], ["O", 0.8846, 0.1354, 0.3933], ["Al", 0.8075, 0.6812, 0.3493], ["O", 0.7787, 0.5666, 0.8117], ["Al", 0.1006, 0.8477, 0.5658], ["O", 0.2859, 0.624, 0.7941], ["O", 0.3118, 0.0169, 0.4132], ["O", 0.9303, 0.1555, 0.866], ["O", 0.6774, 0.7175, 0.4145], ["Mg", 0.3581, 0.296, 0.532], ["O", 0.0618, 0.1645, 0.073], ["Al", 0.4401, 0.9135, 0.7609], ["O", 0.9677, 0.8894, 0.5128], ["Al", 0.6125, 0.6208, 0.5276], ["O", 0.1862, 0.1476, 0.8513], ["O", 0.438, 0.7954, 0.8742], ["O", 0.0885, 0.5271, 0.831], ["Al", 0.5412, 0.4923, 0.1383], ["Al", 0.1489, 0.2667, 0.1428], ["O", 0.8616, 0.5697, 0.2588], ["Al", 0.6435, 0.8723, 0.3856], ["Al", 0.0634, 0.1268, 0.925], ["O", 0.6689, 0.2941, 0.4319], ["O", 0.9047, 0.728, 0.9148], ["Mg", 0.9305, 0.5513, 0.8993], ["O", 0.4941, 0.3365, 0.6181], ["O", 0.4879, 0.7888, 0.0922], ["O", 0.6162, 0.684, 0.8313], ["O", 0.3017, 0.3404, 0.7685], ["O", 0.491, 0.4935, 0.8151], ["O", 0.0613, 0.7224, 0.6554], ["O", 0.7951, 0.8102, 0.7086], ["O", 0.2523, 0.1937, 0.2301], ["O", 0.131, 0.7029, 0.2643], ["O", 0.5754, 0.1899, 0.2205], ["Mg", 0.616, 0.2157, 0.9061], ["Al", 0.8035, 0.4472, 0.7036], ["O", 0.2888, 0.1539, 0.6221], ["Mg", 0.7668, 0.8761, 0.1326], ["Al", 0.1559, 0.4061, 0.37], ["Mg", 0.8039, 0.2411, 0.5126], ["O", 0.3843, 0.8978, 0.6222], ["O", 0.7596, 0.2321, 0.0231], ["O", 0.8998, 0.3856, 0.8355], ["Mg", 0.9024, 0.7441, 0.603], ["Mg", 0.2879, 0.7325, 0.9399], ["O", 0.922, 0.3649, 0.4457], ["O", 0.3231, 0.7998, 0.2603], ["O", 0.4296, 0.3911, 0.1177], ["O", 0.1431, 0.7785, 0.8676], ["O", 0.5835, 0.9467, 0.7596], ["O", 0.9341, 0.4982, 0.6378], ["O", 0.8529, 0.4721, 0.0395], ["Mg", 0.9781, 0.6998, 0.2071], ["Mg", 0.4521, 0.6488, 0.7574], ["Al", 0.8263, 0.1099, 0.9726], ["Al", 0.1428, 0.6617, 0.7669], ["O", 0.5114, 0.6895, 0.6064], ["O", 0.0952, 0.5343, 0.4297], ["Mg", 0.3899, 0.7566, 0.5165], ["O", 0.2644, 0.4629, 0.2761], ["Al", 0.5612, 0.7335, 0.9672], ["O", 0.5435, 0.5161, 0.4434], ["Al", 0.5956, 0.3927, 0.519], ["Al", 0.8969, 0.1893, 0.7175], ["Al", 0.4515, 0.3589, 0.7625], ["Al", 0.1965, 0.0795, 0.329], ["O", 0.7926, 0.2923, 0.672], ["O", 0.034, 0.2404, 0.6649], ["O", 0.5877, 0.5824, 0.02], ["O", 0.5424, 0.0142, 0.0169], ["O", 0.4962, 0.8633, 0.4071], ["Al", 0.5699, 0.0463, 0.1742], ["O", 0.6579, 0.4283, 0.2031], ["Mg", 0.7207, 0.9521, 0.657], ["O", 0.8241, 0.3088, 0.2412], ["Al", 0.9384, 0.2684, 0.3305], ["Al", 0.1831, 0.832, 0.1822], ["Mg", 0.187, 0.9628, 0.8206]]}, "run_times": ["r²SCAN and HSE06 on the channel's crystal in our DFT code (8 atoms): 64 s on 16 vCPUs (AMD EPYC).", "melt and quench of the insulator on the channel with PET-MAD, 10 runs (288 atoms): 866 to 2,105 s each on 16 vCPUs (AMD EPYC, Intel Xeon).", "r²SCAN relaxation of the stack in our DFT code, 10 runs (288 atoms): 220 to 825 s each on 16 vCPUs (AMD EPYC, Intel Xeon).", "melt, quench and vibrations of the glass with PET-MAD, on its energy's gradient, 6 runs (127 atoms): 3,859 to 5,765 s each on 4 vCPUs (AMD EPYC).", "r²SCAN relaxation of the glass in our DFT code, 6 runs (127 atoms): 131 to 364 s each on 16 vCPUs (AMD EPYC, Intel Xeon).", "levels of the glass in our DFT code, once with HSE06 and twice with dielectric-dependent PBE0, 6 runs (127 atoms): 166 to 451 s each on 16 vCPUs (AMD EPYC, Intel Xeon)."]}